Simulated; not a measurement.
{"title": "On LiF(100), Zn(acac)₂ hands one acac to one Li atom, and leaves with one of the surface's halogen atoms", "sort": "barrier of a ligand exchange", "process": "A model of a step in thermal atomic layer etching. Materials and reagents are varied systematically, so this pair needn't be a known or workable etch.", "equation": "F* + Zn(acac)₂ → acac* + ZnF(acac)", "notation": "A star marks what is bound to the surface. Each gas is the one written molecule, though some would condense or form dimers, as those of Al and Ga do strongly. acac is acetylacetonate.", "surface": "LiF(100). The reacting atom is one of the top Li atoms, chosen for its low coordination. It starts with 5 F as neighbours, of which no F is terminal. Only paths that hand the ligand to that atom were searched.", "series": [{"series": "On fluorides and fluorinated surfaces, Zn(acac)₂ hands one acac to a metal atom, and leaves with one of the surface's halogen atoms", "what_changes": "the surface", "here": "LiF(100)"}, {"series": "On LiF(100), a reagent hands one acac to one Li atom, and leaves with one of the surface's halogen atoms", "what_changes": "the reagent", "here": "Zn(acac)₂"}, {"series": "On LiF(100), ZnL₂ hands one L to one Li atom, and leaves with one of the surface's halogen atoms", "what_changes": "the ligand L", "here": "acac"}], "method": {"slab": "The slab was cut from the crystal, at r²SCAN+rVV10's lattice, as a stoichiometric and nonpolar one whose ending the learned potential PET-MAD chose. Both its sides were relaxed in r²SCAN+rVV10 before its lowest atoms were held. For this record DFT relaxed all but the 60 held atoms of the slab's 150 (Li₇₅F₇₅), in a periodic cell of 11.58 by 11.58 Å at 118° (1.18 nm²) that is 27.5 Å high.", "dft": "Plane-wave PAW DFT, with a cutoff of 570 eV (around which the plane waves fade out), the Γ point alone, Gaussian smearing of 0.02 eV and a dipole correction. Each gas is one molecule in a box, at the same cutoff. Structures were converged on r²SCAN+rVV10's own forces, to 0.03 eV/Å unless a doubt says otherwise, by our optimiser, in which a learned potential only chooses the next point. Each energy is then a single point with a search for lower electronic states, magnetic ones included. The values in HSE06-D3(BJ), rev-vdW-DF2, RPBE and ωB97M-V are such single points on r²SCAN+rVV10's structures, and not those methods' own minima or saddles. RPBE has no dispersion term, so can put a state that dispersion binds, as it does a large adsorbed molecule, far too high.", "search": "Paths were searched with the potential PET-MAD (PET-MAD-S 1.6, learned from r²SCAN without spin), with D3(BJ) added. From 64 choices of reacting atoms it relaxed 198 poses with the bonds half made, tried to climb from 39 of them to saddles, and drove the bonds from 20 other starts, and found 20 paths, repeats included. The choices were of these sorts: Zn goes to a bridging F of the same Li atom; Zn goes to a bridging F that isn't bonded to that Li atom. 2 of the lowest paths were then tried in DFT. The record gives one that runs downhill from the gas if there is one, and otherwise the lowest, preferring those without side reactions. A lower path, or another reaction altogether, may exist. Any barrier between the gas and the path's start wasn't searched for in DFT. Where a path's products lie above its saddle, it was ranked mostly by their energy in the potential. The potential also searched for deeper bound states, from about 30 starts in which the ligand had already passed. In r²SCAN+rVV10, none had a rise to the products over 0.1 eV above the path's largest.", "warnings": "The optimiser's points go through the program's interface for dynamics, which can warn of a trajectory's energy whenever the search jumps to an unrelated structure. A real change of electronic state at a given structure shows against its single point, and is then listed as a doubt."}, "known_errors": ["This sort missed our check against the temperatures at which chlorosilanes begin to exchange Cl for F on fluoride powders, which tests only an order. Over 14 cases, the path's highest point over the free reagent in r²SCAN+rVV10 put 16 of 22 like pairs (73%) in the measured order, where the mark was 75% and chance gives 50%. No other reagent or sort of surface was tested. Si(CH₃)₄, which doesn't react, lay above SiCl₄ on 5 of the 5 fluorides that have both values, where the mark was 5 of 6. No single step's measured barrier was found.", "A search with twice the effort and another seed led DFT to a highest saddle or a product over 0.1 eV lower in 8 of 28 repeated cases (by up to 1.19 eV), and to another sort of outcome in 3. On bare oxides alone, it found a lower one in 4 of 7. A finer k-mesh changed 14 cases' energies by 0.003 eV on average (0.4% of their mean size), and by at most 0.01.", "Molecules and crystals passed our check of the changes between like cases, against measured or tabulated enthalpies, which include the vibrations that these energies lack. r²SCAN+rVV10's mean errors, with their shares of the enthalpies' mean size, were 0.17 eV (5%) for 19 sublimations of halides, 0.10 eV (9%) for 13 gaseous dimers and adducts, 0.31 eV (33%) for 9 gas reactions that each exchange two to four F for Cl (half of it from InF₃ alone) and 0.33 eV (35%) for 4 reactions that form gaseous acetylacetonates. In the first two groups its values mostly lie above the enthalpies. On r²SCAN+rVV10's structures the four shares were 4, 8, 50 and 52% in HSE06-D3(BJ); 11, 10, 39 and 46% in rev-vdW-DF2; 43, 42, 41 and 53% in RPBE; 4, 5, 35 and 24% in ωB97M-V.", "Energies are electronic ones, extrapolated to no smearing, with no zero-point, thermal or entropy terms and no spin–orbit coupling. They hold for this slab and coverage, and the slab's size wasn't varied for this case."], "doubts": ["Some of these results are doubtful; see the notes after them."], "reacting_bonds": {"site_and_mechanism": "Zn goes to a bridging F that isn't bonded to that Li atom", "bonds_to_form": ["O166–Li52", "Zn151–F128"], "bonds_to_break": ["Zn151–O166", "Zn151–O172"]}, "outcome": "No saddle was found on this path. The atoms were dragged into the product's bonding, and fell out of it when they were let go. So as far as it was followed, the step needs only the rise to the products apart. The rest of the way to the gas wasn't calculated.", "values": [{"quantity": "rise with no saddle", "definition": "The energy of the products apart less that of the adsorbed complex. r²SCAN+rVV10 found no saddle on the way. The other methods didn't test for one.", "eV": {"r²SCAN+rVV10": 2.85, "HSE06-D3(BJ)": 2.92, "rev-vdW-DF2": 2.31, "RPBE": 0.74, "ωB97M-V": 2.72}, "agreement": "The slab's 4 methods with dispersion span 0.61 eV, or 21% of r²SCAN+rVV10's value."}, {"quantity": "largest rise", "definition": "Each method's own largest rise from one state to a later one, between the reactants and the products, among the states that it calculated. In r²SCAN+rVV10 it's from the adsorbed complex to the products apart.", "eV": {"r²SCAN+rVV10": 2.85, "HSE06-D3(BJ)": 2.92, "rev-vdW-DF2": 2.31, "RPBE": 1.62, "ωB97M-V": 2.72}, "agreement": "The slab's 4 methods with dispersion span 0.61 eV, or 21% of r²SCAN+rVV10's value."}, {"quantity": "adsorption energy", "definition": "The energy of the adsorbed complex less that of the reactants apart. It's negative where the gas binds. That state is a chemically bound adduct, with Zn151–F123 formed. Only places near the reacting sites were searched.", "eV": {"r²SCAN+rVV10": -1.26, "HSE06-D3(BJ)": -1.57, "rev-vdW-DF2": -0.86, "RPBE": 0.88, "ωB97M-V": -1.2}, "agreement": "The slab's 4 methods with dispersion agree on the sign, and span 0.71 eV, or 56% of r²SCAN+rVV10's value. RPBE, without dispersion, has the opposite sign to r²SCAN+rVV10."}, {"quantity": "reaction energy", "definition": "The energy of the products apart less that of the reactants apart. It's negative where the step releases energy. The surface after was relaxed from this path's end, and may not be in its lowest form.", "eV": {"r²SCAN+rVV10": 1.59, "HSE06-D3(BJ)": 1.35, "rev-vdW-DF2": 1.45, "RPBE": 1.62, "ωB97M-V": 1.52}, "agreement": "The slab's 4 methods with dispersion agree on the sign, and span 0.24 eV, or 15% of r²SCAN+rVV10's value. RPBE, without dispersion, has the same sign as r²SCAN+rVV10."}], "notes": ["Once the gas had left, the ligand moved to another atom, from Li52 to Li61, Li62, Li65 and Li71.", "DFT also converged a saddle of a proposed path, at -0.34 eV from the reactants apart, which isn't on the path that is given."], "states": {"about": "All of these are r²SCAN+rVV10's, unless a key names another method. An atom's number is its place in the cell, and a bonded neighbour is any atom within about 1.3 times the sum of the covalent radii, which at a saddle can be a mere contact. Energies count from the surface before the step, with any arriving gas far away. Stiff vibrations are the harmonic ones above 1300 cm⁻¹, of the atoms around the reacting bonds alone. A slab's gap and edges are those of the whole thin slab at its k-points, surface states and underside included, so they aren't the material's own. Where a molecule has no bound empty level, its LUMO is a state of its box. The dipole is the whole cell's, and is positive where its positive end is on top.", "in_order": [{"state": "the surface before the step", "is": "a minimum", "bonded_neighbours_Å": {"Li52": "F110 1.95, F129 1.99, F124 1.99, F122 1.99, F123 1.99", "F128": "Li61 1.98, Li62 1.99, Li65 1.99, Li71 1.99, Li63 2.00"}, "bader_charges_e": {"Li52": 0.92, "F128": -0.91}, "gap_eV": {"r²SCAN+rVV10": 7.77, "HSE06-D3(BJ)": 8.75}, "band_edges_from_the_vacuum_eV": {"r²SCAN+rVV10": {"highest_filled": -8.18, "lowest_empty": -0.41}, "HSE06-D3(BJ)": {"highest_filled": -9.27, "lowest_empty": -0.53}}, "dipole_e_Å": -0.02}, {"state": "the arriving gas", "is": "a molecule of ZnC₁₀H₁₄O₄", "lengths_Å": {"Zn151–O166": 1.93, "Zn151–O172": 1.93}, "stiff_vibrations_per_cm": [1428, 1567], "bonded_neighbours_Å": {"Zn151": "O166 1.93, O152 1.93, O158 1.93, O172 1.93", "O166": "C167 1.27, Zn151 1.93", "O172": "C170 1.27, Zn151 1.93"}, "bader_charges_e": {"Zn151": 1.39, "O166": -1.23, "O172": -1.23}, "homo_lumo_gap_eV": {"r²SCAN+rVV10": 3.69, "HSE06-D3(BJ)": 4.59}}, {"state": "the adsorbed complex", "is": "a minimum off the path, the lowest that was found with the gas whole, which may lie at another site", "energy_eV": -1.26, "lengths_Å": {"Zn151–O166": 2.01, "Zn151–O172": 1.99, "Zn151–F123": 2.03, "O166–Li52": 2.23}, "stiff_vibrations_per_cm": [1411, 1558], "bonded_neighbours_Å": {"Li52": "F122 1.92, F129 1.99, F124 2.03, F110 2.03, F123 2.09, O166 2.23", "F123": "Zn151 2.03, Li54 2.09, Li52 2.09, Li56 2.10, Li53 2.10, Li62 2.10", "Zn151": "O172 1.99, O152 1.99, O158 2.01, O166 2.01, F123 2.03", "O166": "C167 1.27, Zn151 2.01, Li52 2.23", "O172": "C170 1.28, Zn151 1.99, Li53 2.30"}, "bader_charges_e": {"Li52": 0.91, "F123": -0.87, "Zn151": 1.41, "O166": -1.25, "O172": -1.25, "sum over the atoms from the gas": -0.06}, "gap_eV": {"r²SCAN+rVV10": 3.45, "HSE06-D3(BJ)": 4.51}, "dipole_e_Å": 0.31, "other_bonds_since_the_reactants": "Li53–O172, Li56–O158, Li62–O152 and F123–Zn151 formed"}, {"state": "the path's start", "is": "a minimum", "energy_eV": -0.42, "lengths_Å": {"O166–Li52": 1.94, "Zn151–F128": 1.99, "Zn151–O166": 4.54, "Zn151–O172": 1.87}, "other_bonds_since_the_reactants": "Li65–O158 and Li71–O152 formed"}, {"state": "the path's end", "is": "no minimum, but the point to which the atoms were dragged", "energy_eV": 0.26, "lengths_Å": {"O166–Li52": 1.91, "Zn151–F128": 1.91, "Zn151–O166": 4.9, "Zn151–O172": 2.33}, "other_bonds_since_the_reactants": "Li65–O158 and Li71–O152 formed"}, {"state": "the surface after the step", "is": "a minimum", "lengths_Å": {"O166–Li52": 3.24}, "stiff_vibrations_per_cm": [1402, 1633], "bonded_neighbours_Å": {"Li52": "F123 1.96, F110 1.99, F129 1.99, F124 2.00, F122 2.02", "O166": "C167 1.24, Li62 1.89", "O172": "C170 1.30, Li71 2.20, Li62 2.21, Li61 2.23, Li65 2.23"}, "bader_charges_e": {"Li52": 0.92, "O166": -1.26, "O172": -1.35}, "gap_eV": {"r²SCAN+rVV10": 3.86, "HSE06-D3(BJ)": 4.69}, "band_edges_from_the_vacuum_eV": {"r²SCAN+rVV10": {"highest_filled": -5.49, "lowest_empty": -1.64}, "HSE06-D3(BJ)": {"highest_filled": -5.95, "lowest_empty": -1.26}}, "dipole_e_Å": 0.03, "other_bonds_since_the_reactants": "Li61–O172, Li62–O166, Li62–O172, Li65–O172, Li71–C171 and Li71–O172 formed, and Li62–F113 parted"}, {"state": "the leaving gas", "is": "a molecule of ZnC₅H₇O₂F", "lengths_Å": {"Zn151–F128": 1.76}, "bonded_neighbours_Å": {"F128": "Zn151 1.76", "Zn151": "F128 1.76, O152 1.90, O158 1.90"}, "bader_charges_e": {"F128": -0.73, "Zn151": 1.37}, "homo_lumo_gap_eV": {"r²SCAN+rVV10": 3.91, "HSE06-D3(BJ)": 4.74}}]}, "structures": {"about": "Positions in Å of the reacting groups and the atoms that hold them, with the vacuum along +z. The minima and saddles are r²SCAN+rVV10's. The slab is periodic in its plane, so two bonded atoms may be printed a cell apart.", "the path's start": "Li52 5.81 5.81 14.24; Li61 2.45 7.91 13.91; Li62 3.19 5.10 14.01; Li63 1.36 6.13 11.95; Li65 0.28 4.30 13.99; Li71 -0.43 7.23 13.98; F110 5.79 5.79 11.96; F122 6.83 7.51 13.98; F123 4.77 4.04 13.96; F124 7.53 4.75 13.96; F128 1.36 6.16 14.23; F129 4.07 6.84 13.93; Zn151 1.07 5.99 16.20; O152 -0.46 7.13 16.41; C153 -1.58 6.66 16.84; C154 -2.67 7.66 17.07; C155 -1.85 5.31 17.11; C156 -1.03 4.21 16.81; C157 -1.56 2.83 17.07; O158 0.14 4.28 16.31; H159 -3.63 7.30 16.67; H160 -2.41 8.61 16.61; H161 -2.80 7.81 18.14; H162 -2.83 5.09 17.52; H163 -2.19 2.79 17.95; H164 -0.73 2.13 17.16; H165 -2.17 2.50 16.22; O166 5.60 5.67 16.16; C167 5.48 4.73 16.97; C168 6.45 3.57 16.92; C169 4.43 4.65 17.94; C170 3.19 5.24 17.83; C171 2.16 5.02 18.90; O172 2.83 5.94 16.80; H173 6.79 3.28 17.92; H174 7.30 3.82 16.29; H175 5.94 2.70 16.50; H176 4.58 3.97 18.77; H177 1.74 5.99 19.19; H178 2.58 4.54 19.79; H179 1.35 4.41 18.52", "the surface after the step": "Li52 5.77 5.77 13.95; Li61 2.44 7.89 14.02; Li62 3.16 5.05 14.36; Li63 1.39 6.12 11.84; Li65 0.32 4.36 14.02; Li71 11.18 7.19 13.95; F110 5.79 5.80 11.97; F122 6.82 7.50 13.98; F123 4.82 4.06 13.88; F124 7.50 4.77 13.98; F129 4.09 6.84 13.99; O166 3.62 4.79 16.17; C167 3.04 5.18 17.20; C168 3.69 4.87 18.53; C169 1.82 5.91 17.21; C170 1.06 6.34 16.13; C171 -0.22 7.08 16.47; O172 1.32 6.16 14.87; H173 3.06 5.12 19.38; H174 4.62 5.43 18.60; H175 3.95 3.81 18.56; H176 1.43 6.16 18.19; H177 -0.18 8.08 16.03; H178 -0.37 7.18 17.54; H179 -1.07 6.55 16.04"}, "notes_on_the_results": {"doubts": ["The path's start is a minimum at -0.42 eV in r²SCAN+rVV10, in which Zn151–O166 parted already. No saddle was located for that, and the path covers only the way on from there.", "In the adsorbed complex the molecule comes within 2.8 Å of its periodic image, so the values are those of a crowded layer.", "The path was followed only to where the leaving halogen is still bonded to the surface, so a saddle may follow, and the rise may be larger."]}, "run_times": ["search for a molecule's low forms with the learned potential OrbMol-v2, 2 runs (16 to 29 atoms): 131 to 490 s each on 8 vCPUs (AMD EPYC).", "search for the step's paths with the learned potential PET-MAD and D3(BJ) (179 atoms): 8,508 s on 16 vCPUs (AMD EPYC).", "r²SCAN+rVV10 relaxation, with the learned potential PET-MAD choosing the steps, 8 runs (150 to 179 atoms): 31 to 729 s each on 16 vCPUs (AMD EPYC, AMD EPYC 9755, Intel Xeon).", "r²SCAN+rVV10 single point, with a search for lower electronic states, 10 runs (150 to 179 atoms): 37 to 121 s each on 16 vCPUs (AMD EPYC, AMD EPYC 9755, Intel Xeon).", "r²SCAN+rVV10 relaxation of a molecule in the DFT code, with the learned potential PET-MAD choosing the steps (29 atoms): 57 s on 16 vCPUs (Intel Xeon).", "r²SCAN+rVV10 single point of a molecule in the DFT code, with a search for lower electronic states, 3 runs (16 to 29 atoms): 31 to 149 s each on 16 vCPUs (AMD EPYC, Intel Xeon).", "r²SCAN+rVV10 search for saddles and their ends in the DFT code, with the learned potential PET-MAD choosing the steps (179 atoms): 4,401 s on 16 vCPUs (AMD EPYC).", "r²SCAN+rVV10 relaxation of a molecule in the DFT code, with the learned potential PET-MAD choosing the steps, 2 runs (16 atoms): 66 to 69 s each on 8 vCPUs (AMD EPYC 9755, Intel Xeon).", "r²SCAN+rVV10 single point of a molecule in the DFT code, with a search for lower electronic states, 2 runs (16 atoms): 60 to 63 s each on 8 vCPUs (AMD EPYC 9755).", "rev-vdW-DF2 single point of a molecule in the DFT code, with a search for lower electronic states, 3 runs (16 to 29 atoms): 24 to 41 s each on 16 vCPUs (AMD EPYC, Intel Xeon 6975P-C).", "RPBE single point of a molecule in the DFT code, with a search for lower electronic states, 3 runs (16 to 29 atoms): 15 to 17 s each on 16 vCPUs (AMD EPYC).", "HSE06-D3(BJ) single point of a molecule in the DFT code, with a search for lower electronic states, 2 runs (16 to 29 atoms): 12 s each on one H100.", "ωB97M-V single point of a molecule in the DFT code, with a search for lower electronic states, 2 runs (16 to 29 atoms): 17 to 21 s each on one H100.", "rev-vdW-DF2 single point of a molecule in the DFT code, with a search for lower electronic states (16 atoms): 29 s on 8 vCPUs (AMD EPYC).", "RPBE single point of a molecule in the DFT code, with a search for lower electronic states (16 atoms): 24 s on 8 vCPUs (AMD EPYC 9755).", "rev-vdW-DF2 single point, with a search for lower electronic states, 2 runs (150 to 163 atoms): 28 to 51 s each on 16 vCPUs (AMD EPYC, Intel Xeon).", "RPBE single point, with a search for lower electronic states, 2 runs (150 to 163 atoms): 17 to 32 s each on 16 vCPUs (AMD EPYC).", "HSE06-D3(BJ) single point, with a search for lower electronic states (150 atoms): 21 s on one H200.", "ωB97M-V single point, with a search for lower electronic states (150 atoms): 25 s on one H200.", "rev-vdW-DF2 single points on 2 structures in the DFT code, with a search for lower electronic states (179 atoms): 135 s on 16 vCPUs (Intel Xeon).", "RPBE single points on 2 structures in the DFT code, with a search for lower electronic states (179 atoms): 164 s on 16 vCPUs (Intel Xeon).", "HSE06-D3(BJ) single points on 2 structures in the DFT code, with a search for lower electronic states (179 atoms): 30 s on one H100.", "ωB97M-V single points on 2 structures in the DFT code, with a search for lower electronic states (179 atoms): 61 s on one H100.", "r²SCAN+rVV10 force constants by finite differences in the DFT code, 4 runs (29 to 179 atoms): 436 to 2,414 s each on 16 vCPUs (AMD EPYC, AMD EPYC 9755, Intel Xeon).", "r²SCAN+rVV10 force constants by finite differences in the DFT code (16 atoms): 239 s on 8 vCPUs (AMD EPYC 9755).", "search for bound states with the learned potential PET-MAD and D3(BJ) (179 atoms): 765 s on 16 vCPUs (AMD EPYC).", "search for low forms with the learned potential PET-MAD and D3(BJ) (163 atoms): 3,276 s on 16 vCPUs (AMD EPYC).", "HSE06-D3(BJ) single point, with a search for lower electronic states (163 atoms): 199 s on 16 vCPUs (AMD EPYC).", "ωB97M-V single point, with a search for lower electronic states (163 atoms): 790 s on 16 vCPUs (Intel Xeon).", "r²SCAN+rVV10 relaxation of a molecule in the DFT code, with the learned potential OrbMol-v2 choosing the steps, 2 runs (16 to 29 atoms): 26 to 203 s each on 16 vCPUs (AMD EPYC).", "HSE06-D3(BJ) single point of a molecule in the DFT code, with a search for lower electronic states, 2 runs (16 to 29 atoms): 13 to 16 s each on one H200.", "ωB97M-V single point of a molecule in the DFT code, with a search for lower electronic states, 2 runs (16 to 29 atoms): 20 to 28 s each on one H200."]}